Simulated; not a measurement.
{"formula": "Rb3TcN3", "space_group": "P2_1/c", "property": "refractive index and optical absorption", "method": {"name": "r²SCAN by independent particles, moved to HSE06's gap, without excitons, local fields, phonons or spin–orbit coupling", "program": "dft", "known_error": "In our tests on 54 crystals with direct gaps over 1.2 eV, it missed the refractive index measured below the gap by 3% on average, while Abbe numbers were about a quarter too high, and absorption near the edge was often only half the measured."}, "notes": ["The onsets share the error of HSE06's gap. In our tests on 150 semiconductors to which it gave 1 to 4 eV, HSE06 missed the measured gap by 0.3 eV on average, and was up to about 1 eV too narrow in ionic ones.", "The remaining notes are on the crystal's structure and ground state.", "The gap in r²SCAN is typically 20 to 30% too narrow, by our tests."], "structure": {"cell": {"a": 7.728, "b": 7.002, "c": 11.308, "beta": 95.41}, "sites": [["Rb", "4e", 0.0366, 0.094, 0.1561], ["Rb", "4e", 0.3652, 0.1806, 0.9306], ["Rb", "4e", 0.3631, 0.6798, 0.8065], ["Tc", "4e", 0.1469, 0.5679, 0.0606], ["N", "4e", 0.1007, 0.0637, 0.4077], ["N", "4e", 0.233, 0.6998, 0.5403], ["N", "4e", 0.2767, 0.0674, 0.6676]], "relaxed_in": "r²SCAN", "starting_structure": "a calculated one from the Alexandria database"}, "values": {"refractive_index_at_long_wavelengths": 2.17, "electronic_permittivity": 4.73, "refractive_index_at_589_nm": 2.35, "refractive_index_at_589_nm_by_polarisation": {"at 30° from c": 2.08, "along b": 2.33, "at 35° from a": 2.62}, "birefringence_at_long_wavelengths": 0.381, "birefringence_at_589_nm": 0.543, "abbe_number": null, "onset_of_direct_absorption_at_1_per_μm_eV": 2.46, "onset_above_band_gap_eV": 0.22, "onset_of_direct_absorption_at_10_per_μm_eV": 2.92, "direct_absorption_at_589_nm_per_μm": 0, "efficiency_of_an_ideal_solar_cell_0.5_μm_thick_by_direct_absorption_percent": 11.4}, "ground_state": {"method": "r²SCAN", "program": "dft", "energy_above_hull_meV_per_atom": 0, "magnetic_order": "none"}, "notes_on_the_results": {"notes": ["Every transition is moved up by 0.78 eV, which makes the least direct gap 2.30 eV, as in HSE06. The band gap in HSE06 is 2.24 eV, and without phonons nothing is absorbed between the two.", "The transition across r²SCAN's least direct gap, at Γ, is weak: its Kane energy 2|p|²/m is 0.03 eV, as a mean over polarisations. The first transition at that point whose mean Kane energy is 1 eV or more lies 2.49 eV higher.", "Some polarisation reaches 1 per μm at 2.32 eV, and at 2.49 eV all of them do, a spread of 0.17 eV. The first polarisation lies at 28° from c and the last at 36° from a, 32° apart. In between, the strongest absorption falls back to 0.98 per μm, at 2.43 eV.", "Up to 9 eV, the mean ε₂, smoothed by 0.1 eV, has peaks of 5.7 at 3.6 eV, 6.2 at 4.9 eV, 5.0 at 7.5 eV and 4.0 at 8.4 eV.", "The mean index rises by 0.1756 from 656 to 486 nm, for an Abbe number of 7.7, which doesn't count, since the crystal absorbs at or near those wavelengths.", "Sunlight (AM1.5G) offers 10.0 mA/cm² above the band gap of 2.24 eV, of which a film 500 nm thick on a mirror, with no reflection at its front, absorbs 6.4 by direct transitions. With only the radiative loss of a perfect absorber with that gap, a film's efficiency would be 11.4%."]}, "run_times": {"this_property": ["HSE06 single point with band energies (28 atoms, 24 k-points, bands at 5 k-points): 45 s on 32 vCPUs (Intel Xeon).", "r²SCAN single point with independent-particle optics (28 atoms, 24 k-points, 249 bands, k·p interpolation between the k-points): 3.3 min on 4 vCPUs (Intel Xeon).", "r²SCAN single point with independent-particle optics (28 atoms, 24 k-points, 1 k-point for the optics, 66 empty bands): 78 s on 4 vCPUs (Intel Xeon).", "Together these used 42 vCPU-minutes."]}}